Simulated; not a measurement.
{"formula": "Rb4ThPu3Se8", "space_group": "R-3m", "property": "band gap", "method": {"name": "HSE06, without phonons or spin–orbit coupling", "program": "dft"}, "notes": ["HSE06 exaggerates a metal's splitting of the spins, and can make a half-metal of one that really has no such gap, or no moments.", "The calculation keeps the crystal's symmetry, so it could miss a gap that needs orbitals or charges to order, or atoms to pair.", "The remaining notes are on the crystal's structure and ground state.", "A partly filled 5f shell has several states in r²SCAN, and a calculation can end in one that is up to 0.1 eV per atom above the lowest, with another gap and another ranking of the magnetic orders. In our tests, r²SCAN's volumes for metals with moments on plutonium ran from 6% too small to 10% too large.", "The ground state's moments on plutonium are the spins alone, without the orbital moments that spin–orbit coupling brings. The real moments on plutonium, and their order, may be quite different, and in many such metals they vanish.", "r²SCAN+rVV10 can give a metal moments that are too large, or that the real one lacks, and can choose the wrong order."], "caution": "Some of these results are doubtful; see the notes after them.", "structure": {"cell": {"a": 8.691, "c": 23.607}, "sites": [["Rb", "3a", 0, 0, 0], ["Rb", "9e", 0.5, 0, 0], ["Th", "3b", 0, 0, 0.5], ["Pu", "9d", 0.5, 0, 0.5], ["Se", "6c", 0, 0, 0.2336], ["Se", "18h", 0.1636, 0.8364, 0.5671]], "relaxed_in": "r²SCAN+rVV10", "starting_structure": "a calculated one from the Alexandria database"}, "values": {"band_gap_eV": 0.0, "gap_of_one_spin_eV": 3.22}, "ground_state": {"method": "r²SCAN+rVV10", "program": "dft", "energy_above_hull_meV_per_atom": 0, "band_gap_eV": 0.0, "band_gap_with_spin_orbit_eV": 0.0, "magnetic_order": "ferromagnetic", "kind_of_order_is_decided_in_this_method": false}, "notes_on_the_results": {"notes": ["It is a half-metal in HSE06: the minority spin has a gap of 3.22 eV, with the Fermi level about 3.0 eV above the gap's lower edge.", "In r²SCAN+rVV10 it is a half-metal too.", "The remaining notes are on the crystal's structure and ground state.", "The magnetic order is undecided, since the lowest states are too close to rank with confidence.", "The ground state's Fermi level lies less than 0.1 eV above a gap of about 0.5 eV, with 1 electron between them for every 16 atoms. DFT can miss strong correlation in the 5f bands of plutonium, so the real states at the Fermi level may be quite different."], "on_the_method": {"known_error": "In our tests HSE06 and r²SCAN disagreed on which magnets are half-metals, as on Co₂MnSi and Co₂FeSi, and we have no test of one spin's gap against measurement."}}, "run_times": {"this_property": ["HSE06 single point with band energies (16 atoms, 3×3×3 k-mesh, bands at 3 k-points, spin-polarised): 14 min on 16 vCPUs (Intel Xeon).", "HSE06 single point with band energies (16 atoms, 3×3×3 k-mesh, bands at 3 k-points, spin-polarised): 14 min on 32 vCPUs (Intel Xeon).", "PBEsol+U single point, 3 runs (16 atoms, 9 k-points, spin-polarised): 25 to 70 s each on 4 vCPUs (Intel Xeon), summing to 2.1 min.", "PBEsol+U search for the lowest filling of the orbitals (16 atoms, 9 k-points, spin-polarised, light settings): 5.6 min on 4 vCPUs (Intel Xeon).", "Together these used 11 vCPU-hours."]}}